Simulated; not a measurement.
{"formula": "Nb", "space_group": "Im-3m", "property": "the thermal expansion, the Grüneisen parameter, and the volume and bulk modulus when warm", "method": {"name": "quasi-harmonic phonons, starting from the crystal as relaxed in r²SCAN", "program": "The DFT code; the learned potential PET-OMAD; the learned potential PET-MAD; the learned potential PET-OMat", "settings": {"functional": "PBEsol", "axes": false}, "run_in": "PBEsol", "by_quantity": ["bulk modulus: PBEsol, Reuss's bound at 300 K, on the crystal relaxed again in that", "Grüneisen parameter, linear thermal expansion: PBEsol, quasi-harmonic to first order, at 300 K, on the crystal relaxed again in that", "heat capacity: PBEsol, quasi-harmonic to first order, at constant pressure, with the electrons' part, if any, at 300 K, on the crystal relaxed again in that", "mean linear thermal expansion: PBEsol, quasi-harmonic to first order, on the crystal relaxed again in that"], "in_general": "Phonons at a few wavevectors are calculated with the crystal pulled and pushed, after relaxing it in the chosen functional. Grüneisen's relation gives the expansion, at the volume of 0 K. Further anharmonicity and magnetic disorder are left out. For 50 simple crystals at 300 K, PBEsol and r²SCAN were typically 5–10% off measurement, and one time in ten a quarter off (Adachi, 2009; Corruccini and Gniewek, 1961; others). The DFT code gives the forces and stresses. Our own scripts take the compliance and the phonons by finite differences, and sum over the modes. Learned potentials, on structures that they relaxed, usually guide the choice of wavevectors and swelling.", "caveats": ["Learned potentials only chose its wavevectors and screened its stability.", "This first-order formula was chosen here over the full quasi-harmonic one because it matched measured expansions better, and this crystal may have been among those compared."]}, "values": {"mean_linear_thermal_expansion_at_300_K_by_PBEsol_in_10⁻⁶/K": 7.6, "mean_linear_thermal_expansion_from_300_to_1000_K_by_PBEsol_in_10⁻⁶/K": 8.1, "mean_Grüneisen_parameter_at_300_K_by_PBEsol": 1.74, "thermal_pressure_coefficient_at_300_K_by_PBEsol_in_MPa/K": 4.09, "Reuss_bulk_modulus_at_300_K_by_PBEsol_in_GPa": "176.9 (and 180.9 at 0 K without vibrations)", "heat_capacity_at_constant_pressure_at_300_K_by_PBEsol_in_J/(K·mol_of_atoms)": 25.2, "volume_at_300_K_with_vibrations_by_PBEsol_in_Å³_per_atom": "17.63 (and 17.50 without them)", "mean_linear_thermal_expansion_at_300_K_in_the_full_quasi-harmonic_approximation_by_PBEsol_in_10⁻⁶/K": 7.9, "share_of_the_positive_part_of_the_expansion_at_300_K_that_modes_with_a_negative_Grüneisen_parameter_cancel_by_PBEsol_in_%": 0}, "structure": {"cell": {"a": 3.302}, "sites": [["Nb", "2a", 0, 0, 0]], "relaxed_in": "r²SCAN", "starting_structure": "a measured one from the Crystallography Open Database"}, "notes_on_the_results": {"notes": ["Thermal expansion, quasi-harmonic to first order, in the DFT code with PBEsol, after relaxing the crystal again in that method, to 17.50 Å³ per atom. The phonons are frozen waves at 8 special wavevectors, in supercells of up to 6 atoms, with the crystal pulled and pushed by up to 0.8%. The wavevectors were chosen by the learned potentials PET-OMAD and PET-MAD, which give 8.3 and 7.1 × 10⁻⁶/K for the mean coefficient, on structures that the potentials relaxed and DFT didn't. In our tests such a set typically missed a denser one's mean coefficient by 1%, and one time in ten by 4%.", "At 300 K the mean linear coefficient is 7.6 × 10⁻⁶/K. The mean coefficient is 5.3 at 100 K, 7.1 at 200 K, 7.8 at 400 K, 8.0 at 500 K, 8.2 at 700 K, 8.5 at 1000 K and 8.7 at 1300 K, and averages 8.1 from 300 to 1000 K. The modes and the stiffness are kept as at 0 K, so a real crystal's coefficient usually rises further when hot.", "At 300 K the coefficient is the mean Grüneisen parameter, 1.74, times the heat capacity, 2.35 J/(K cm³), over three times the bulk modulus, 179.5 GPa by Reuss's bound, all at the volume that zero-point motion gives at 0 K. The first two multiply to the thermal pressure coefficient, by which the pressure rises at fixed volume: 4.09 MPa/K. The full quasi-harmonic approximation, which lets the crystal soften as it swells and here, as a simplification, takes each frequency as a straight line in the strain, gives 7.9 × 10⁻⁶/K, which is no surer.", "The lowest third of the modes, at 104 cm⁻¹ on average, have a Grüneisen parameter of 1.61, and add 2.3 × 10⁻⁶/K to the mean coefficient. For the middle third (148 cm⁻¹) those are 1.60 and 2.2, and for the highest (194 cm⁻¹) 2.08 and 2.8. In our test, a finer set of wavevectors typically moved such a parameter by under 0.1, but by up to 0.4, and a frequency by up to 6%. The electrons add 0.2 × 10⁻⁶/K to the mean coefficient. No mode at these wavevectors has a negative Grüneisen parameter.", "Zero-point motion changes the static crystal's volume by +0.25%, and warming to 300 K by a further +0.48%, which makes 17.63 Å³ per atom. That takes the bulk modulus from the static crystal's 180.9 GPa to 176.9. The heat capacity at 300 K is 24.9 J/(K·mol of atoms) at constant volume, and 25.2 at constant pressure. Of each, 1.0 is the electrons'.", "The calculated modes' frequencies follow, in cm⁻¹ at the volume of 0 K, with each one's Grüneisen parameter under an even pressure in brackets. At q = (1/6, 1/6, 0), which stands for 7.4% of the zone: 42 (1.51), 66 (1.51), 107 (1.98). At N, which stands for 3.7% of the zone: 143 (1.30), 172 (0.77), 181 (3.16). At q = (1/3, 1/6, 1/6), which stands for 14.8% of the zone: 75 (2.32), 104 (1.37), 167 (2.12). At q = (1/2, 1/3, 1/6), which stands for 29.6% of the zone: 135 (1.63), 139 (1.48), 201 (2.37). At q = (1/2, 1/6, 0), which stands for 14.8% of the zone: 124 (1.53), 124 (1.08), 191 (1.98). At q = (2/3, 1/6, 1/6), which stands for 14.8% of the zone: 144 (1.12), 169 (1.73), 200 (2.26). At q = (1/2, 1/2, 1/3), which stands for 7.4% of the zone: 146 (1.84), 151 (1.68), 177 (2.48). At q = (5/6, 1/6, 0), which stands for 7.4% of the zone: 173 (1.34), 209 (1.48), 214 (2.03). Here q is in the reciprocal axes of the conventional cell.", "In DFT the crystal is stable at the wavevectors that were calculated, near the volume that zero-point motion gives it, and hasn't been tested elsewhere. The electrons are smeared by 0.25 eV, which can hide an instability that comes from states near the Fermi level. The crystal is stable throughout the zone in the learned potentials PET-OMAD, PET-MAD and PET-OMat, on structures that the potentials relaxed and DFT didn't. Left out are defects, melting and other changes of phase, and any anharmonicity beyond the modes' shift with strain."], "on_the_method": {"caveats": ["The wavevectors were chosen by the learned potentials PET-OMAD and PET-MAD, which give 8.3 and 7.1 × 10⁻⁶/K for the mean coefficient, on structures that the potentials relaxed and DFT didn't. In our tests such a set typically missed a denser one's mean coefficient by 1%, and one time in ten by 4%.", "For the middle third (148 cm⁻¹) those are 1.60 and 2.2, and for the highest (194 cm⁻¹) 2.08 and 2.8. In our test, a finer set of wavevectors typically moved such a parameter by under 0.1, but by up to 0.4, and a frequency by up to 6%."]}}, "run_times": {"this_calculation": ["PBEsol single point, 25 runs: from 1 s (1 atom, 8×8×8 k-mesh) to 14 s (6 atoms, 288 k-points) on 4 vCPUs, summing to 2.5 min.", "PBEsol relaxation, 2 runs (1 atom): 4 s (23×23×23 k-mesh, 4 steps) and 5 s (17×17×17 k-mesh, 5 steps) on 4 vCPUs (AMD EPYC).", "The learned potential PET-OMAD, relaxation, and quasi-harmonic phonons in supercells (1-atom unit cell): 24 s on 4 vCPUs (AMD EPYC).", "The learned potential PET-MAD, relaxation, and quasi-harmonic phonons in supercells (1-atom unit cell): 31 s on 4 vCPUs (AMD EPYC).", "The learned potential PET-OMat, relaxation, and quasi-harmonic phonons in supercells (1-atom unit cell): 25 s on 4 vCPUs (AMD EPYC).", "Together these used 16 vCPU-minutes."]}}